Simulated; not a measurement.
{"material": "amorphous SiO₂/largely crystalline HfO₂ with an oxide layer of 50% Ce and 50% Sr", "family": "dipole layers between amorphous silica and largely crystalline hafnia", "design": {"dopant": "Sr", "codopant": "Ce", "share": 50}, "added_cations_1e14_per_cm2": {"Ce": 3.63, "Sr": 3.63}, "method": "Learned potentials made this structure. NEP89 quenched the two films, and PET-MAD relaxed them, and then, with every mass set to 25 u, melted the middle of the stack at 5000 K, held it at 3200 K for 4.5 ps, cooled it to 1400 K in 9 ps and then to 100 K, and relaxed it. r²SCAN at 500 eV (PAW, Γ point, dipole correction) then relaxed it for up to 12 steps, towards 0.12 eV/Å. Atoms tagged 0 stayed where the potentials put them, and those tagged 2 moved as one body. The undoped stacks' and crystalline oxides' values were calculated beforehand in the DFT code, with the same PAW files. A threshold shift is the vacuum step of a blank, which is the same stack with a layer of HfO₂, less this stack's.", "check_against_measurements": "This method missed its check: for six elements, differences between mean shifts were 0.32 V off, where 0.25 was allowed and predicting no change gives 0.44. That supports a large change's direction, and not its size. The other quantities are unchecked. No measured shift was compared for Ce. Measured with Sr alone, in other stacks: the most negative of five caps of unknown dose (Kirsch et al., Applied Physics Letters, 2008), whose shifts were 0.25 to 0.6 V in size (Sivasubramani et al., VLSI Symposium 2007).", "limits": "There is no silicon channel, gate metal or fixed charge, and the layer was put at the interface by hand. The potentials have no explicit long-range electrostatics. PET-MAD's energies favour large dipoles more than r²SCAN's do, so it probably exaggerates differences between layers. The slab's free faces can set its gap. The melt's height is fixed by an assumed volume for each oxide, which the added thickness mostly repeats.", "note": "This is one small glass. Its step scatters from glass to glass by 0.6 to 1.2 V, depending on the layer, so only the mean of many is a prediction. A state's shares are as the DFT code divides it among the atoms, and another division would give other shares.", "zero_of_the_shifts": "The blank only adds HfO₂ to HfO₂, which should shift nothing, yet its vacuum step lies 0.26 ± 0.05 V from that of the stack with no layer, for an unknown cause. So the zero of these shifts is unsure by about that much, and those from the blank were mostly more negative than the measured ones.", "threshold_shift_of_all_cells_V": {"mean": -0.709, "standard_error": 0.071, "cells": 123, "mean_from_the_stack_with_no_layer": -0.44}, "r2SCAN": {"vacuum_step_hafnia_less_silica_eV": -1.228, "slab_gap_eV": 1.812, "highest_filled_state_shares": {"O": 0.92, "Si": 0.01, "Hf": 0.02, "Sr": 0.0, "Ce": 0.04}, "lowest_empty_state_shares": {"O": 0.04, "Si": 0.0, "Hf": 0.0, "Sr": 0.0, "Ce": 0.96}, "threshold_shift_V": -0.389, "largest_force_left_eV_per_angstrom": 0.463, "dopants": {"Ce": {"effective_coordination_number": 5.75, "oxygen_bond_angstrom": 2.253, "share_of_its_oxygens_on_Si": 0.26, "share_of_its_oxygens_on_Hf": 0.78}, "Sr": {"effective_coordination_number": 5.14, "oxygen_bond_angstrom": 2.513, "share_of_its_oxygens_on_Si": 0.65, "share_of_its_oxygens_on_Hf": 0.4}}, "Si_O_Si_bridges": 42, "oxygens_on_one_Si": 12, "O_O_bonds": 0}, "structure_from_the_learned_potentials": {"cell_angstrom": [10.5, 10.5, 29.0], "elements": "O O O O Si O Si O O O O O Si O O Si Si Si O Si Si O O O Si O Si O O Si O O O Si O O O O O Si Si O O Si O O O O O Si Si O O O O O O Si Si O Si O O O Si Si O O Si O O Si O O Hf Hf O O O O O O O O O Hf Hf O Hf O Hf Hf Hf Hf O O Hf O Hf O O O O O O O O Hf Hf O Hf Hf Hf O O O Hf O O O O O O Hf O Hf O O O O O O Hf Hf O O O Hf O O O O Hf Hf O Sr O O Sr Sr Ce Sr O O Ce Ce O O O Ce O O O O", "tags": "10110000110111101011100100001110110111110001000101110100000011100101001011211212112221121211122221221211121222221122222121121111121221211112221211111111111111111111", "positions_angstrom": [[4.348, 8.668, 9.557], [8.443, 6.073, 7.808], [2.999, 6.916, 10.863], [5.015, 9.938, 11.813], [9.724, 2.888, 8.29], [2.887, 0.908, 7.994], [4.263, 3.494, 6.962], [10.034, 6.24, 5.798], [0.635, 9.103, 10.223], [3.036, 2.976, 13.296], [4.219, 4.968, 6.295], [9.477, 6.348, 10.42], [3.573, 1.785, 9.23], [5.3, 6.118, 9.929], [8.998, 5.884, 13.146], [7.697, 0.242, 5.819], [2.168, 2.965, 11.873], [8.454, 5.959, 6.175], [9.245, 8.326, 12.047], [8.755, 6.808, 11.808], [2.658, 5.886, 12.128], [3.634, 6.554, 8.157], [2.22, 6.694, 5.992], [0.632, 2.404, 11.924], [1.938, 1.7, 6.908], [7.77, 4.581, 5.585], [6.352, 8.117, 6.079], [4.83, 7.526, 5.935], [7.156, 6.563, 11.572], [5.165, 9.9, 10.235], [7.535, 4.707, 9.755], [3.028, 2.708, 6.206], [8.906, 8.788, 8.921], [8.879, 5.436, 9.22], [8.655, 2.882, 7.102], [9.444, 2.033, 9.659], [7.888, 6.573, 18.791], [5.831, 4.076, 11.554], [2.837, 2.098, 10.649], [9.683, 1.91, 11.287], [7.491, 9.409, 8.462], [9.236, 10.458, 5.376], [0.541, 7.594, 7.893], [10.416, 9.44, 11.704], [6.641, 9.567, 5.347], [3.904, 3.24, 8.554], [10.012, 4.357, 8.924], [6.757, 9.771, 9.857], [6.643, 8.289, 7.662], [4.053, 7.07, 9.62], [6.428, 5.341, 10.748], [0.966, 9.671, 12.861], [7.672, 0.173, 7.453], [2.059, 4.535, 11.456], [0.144, 10.117, 7.661], [0.609, 8.67, 5.492], [5.844, 3.1, 6.791], [0.024, 8.908, 8.741], [0.727, 7.261, 6.293], [7.322, 1.73, 5.267], [7.852, 6.023, 14.364], [8.568, 2.513, 12.243], [1.732, 6.722, 13.14], [1.306, 0.767, 5.736], [0.179, 10.134, 6.03], [7.737, 8.788, 15.4], [0.671, 2.4, 7.708], [9.506, 0.281, 11.484], [3.73, 6.478, 6.559], [7.495, 7.1, 5.533], [4.832, 0.852, 9.582], [7.357, 3.101, 6.174], [5.261, 5.288, 20.009], [2.218, 1.765, 19.747], [7.39, 7.048, 23.305], [1.104, 3.51, 19.539], [7.454, 1.741, 19.923], [8.538, 1.798, 23.733], [2.376, 3.373, 17.743], [8.864, 3.549, 21.92], [5.918, 2.227, 14.089], [4.917, 7.055, 18.105], [3.287, 5.294, 23.73], [0.89, 3.545, 21.727], [0.851, 8.797, 23.685], [1.039, 0.033, 19.568], [5.155, 3.986, 13.362], [8.539, 8.796, 23.733], [6.194, 3.409, 19.662], [6.138, 3.55, 21.72], [3.63, 8.783, 18.343], [3.617, 1.711, 18.232], [1.122, 6.987, 19.532], [7.39, 3.548, 23.306], [3.293, 8.801, 23.729], [6.097, 8.799, 23.674], [4.729, 8.8, 22.199], [8.641, 5.494, 15.66], [9.981, 8.798, 22.21], [3.292, 1.798, 23.729], [8.116, 2.276, 16.351], [3.609, 3.548, 21.912], [7.134, 8.376, 16.845], [2.258, 8.751, 19.791], [4.888, 8.849, 20.017], [3.614, 7.048, 21.92], [10.335, 5.284, 19.99], [4.729, 1.8, 22.199], [7.393, 0.046, 23.306], [0.848, 1.799, 23.687], [9.981, 1.799, 22.212], [2.143, 3.546, 23.31], [6.301, 0.078, 19.563], [3.502, 5.114, 16.077], [8.862, 7.051, 21.914], [6.092, 5.299, 23.677], [2.143, 7.048, 23.31], [6.14, 7.046, 21.718], [0.892, 7.051, 21.726], [2.368, 5.223, 19.577], [3.612, 0.051, 21.913], [7.062, 10.144, 14.789], [2.392, 10.45, 17.91], [2.147, 0.047, 23.311], [2.619, 8.468, 15.325], [6.225, 7.174, 19.621], [2.483, 7.078, 17.844], [10.204, 1.811, 20.078], [4.903, 1.744, 20.013], [0.845, 5.302, 23.678], [4.947, 3.469, 18.091], [8.535, 5.301, 23.729], [4.726, 5.297, 22.201], [3.787, 5.279, 18.076], [6.097, 1.801, 23.673], [7.547, 0.299, 17.911], [10.268, 8.77, 20.016], [2.402, 3.206, 15.603], [4.943, 0.032, 17.983], [8.865, 0.048, 21.92], [0.891, 0.047, 21.73], [6.14, 0.047, 21.72], [8.851, 1.865, 18.385], [9.977, 5.301, 22.205], [6.605, 5.034, 14.152], [0.874, 10.271, 15.633], [7.398, 8.898, 19.787], [0.924, 2.053, 15.257], [9.559, 3.359, 14.397], [7.09, 0.539, 12.506], [9.167, 5.226, 17.768], [3.148, 8.842, 12.881], [7.782, 3.781, 18.571], [10.192, 0.21, 18.043], [6.281, 1.36, 16.015], [8.854, 8.776, 18.117], [4.011, 5.617, 12.972], [3.887, 1.873, 16.163], [10.452, 7.066, 17.844], [1.811, 6.638, 15.471], [0.978, 4.755, 15.346], [9.32, 8.977, 15.74], [7.414, 7.578, 14.357], [10.299, 3.356, 17.997]]}, "structure_after_r2SCAN": {"cell_angstrom": [10.5, 10.5, 29.0], "elements": "O O O O Si O Si O O O O O Si O O Si Si Si O Si Si O O O Si O Si O O Si O O O Si O O O O O Si Si O O Si O O O O O Si Si O O O O O O Si Si O Si O O O Si Si O O Si O O Si O O Hf Hf O O O O O O O O O Hf Hf O Hf O Hf Hf Hf Hf O O Hf O Hf O O O O O O O O Hf Hf O Hf Hf Hf O O O Hf O O O O O O Hf O Hf O O O O O O Hf Hf O O O Hf O O O O Hf Hf O Sr O O Sr Sr Ce Sr O O Ce Ce O O O Ce O O O O", "tags": "10110000110111101011100100001110110111110001000101110100000011100101001011211212112221121211122221221211121222221122222121121111121221211112221211111111111111111111", "positions_angstrom": [[4.309, 8.752, 9.407], [8.443, 6.073, 7.808], [3.0, 7.041, 10.806], [4.958, 9.908, 11.729], [9.724, 2.888, 8.29], [2.887, 0.908, 7.994], [4.263, 3.494, 6.962], [10.034, 6.24, 5.798], [0.705, 9.115, 10.179], [2.931, 3.011, 13.14], [4.219, 4.968, 6.295], [9.528, 6.402, 10.343], [3.568, 1.788, 9.199], [5.335, 6.271, 9.884], [8.911, 5.784, 12.933], [7.697, 0.242, 5.819], [2.128, 3.025, 11.702], [8.454, 5.959, 6.175], [9.418, 8.33, 12.058], [8.803, 6.882, 11.715], [2.517, 5.971, 11.959], [3.634, 6.554, 8.157], [2.22, 6.694, 5.992], [0.565, 2.591, 11.805], [1.938, 1.7, 6.908], [7.77, 4.581, 5.585], [6.352, 8.117, 6.079], [4.83, 7.526, 5.935], [7.194, 6.804, 11.423], [5.129, 9.922, 10.156], [7.527, 4.76, 9.835], [3.028, 2.708, 6.206], [8.906, 8.812, 8.951], [8.873, 5.44, 9.222], [8.655, 2.882, 7.102], [9.423, 1.964, 9.596], [7.795, 6.208, 18.242], [5.696, 4.426, 11.712], [2.743, 2.047, 10.563], [9.692, 1.902, 11.209], [7.491, 9.409, 8.462], [9.236, 10.458, 5.376], [0.541, 7.594, 7.893], [10.584, 9.428, 11.688], [6.641, 9.567, 5.347], [3.904, 3.24, 8.554], [10.012, 4.357, 8.924], [6.734, 9.793, 9.84], [6.643, 8.289, 7.662], [4.056, 7.156, 9.565], [6.42, 5.507, 10.775], [1.234, 9.586, 12.774], [7.672, 0.173, 7.453], [2.17, 4.578, 11.213], [0.144, 10.117, 7.661], [0.609, 8.67, 5.492], [5.844, 3.1, 6.791], [0.024, 8.908, 8.741], [0.727, 7.261, 6.293], [7.322, 1.73, 5.267], [7.837, 6.028, 14.184], [8.512, 2.495, 12.088], [1.411, 6.675, 12.893], [1.306, 0.767, 5.736], [0.179, 10.134, 6.03], [7.547, 8.749, 15.048], [0.671, 2.4, 7.708], [9.687, 0.296, 11.544], [3.73, 6.478, 6.559], [7.495, 7.1, 5.533], [4.858, 0.915, 9.58], [7.357, 3.101, 6.174], [5.181, 4.816, 19.434], [2.158, 1.329, 19.31], [7.317, 6.6, 22.807], [1.099, 3.08, 19.1], [7.391, 1.272, 19.503], [8.465, 1.35, 23.235], [2.465, 3.035, 17.354], [8.791, 3.102, 21.422], [5.773, 2.335, 13.895], [4.855, 6.61, 17.561], [3.214, 4.847, 23.232], [0.817, 3.098, 21.229], [0.778, 8.35, 23.188], [0.971, -0.422, 19.09], [4.974, 4.18, 13.551], [8.466, 8.348, 23.235], [6.184, 2.927, 19.2], [6.065, 3.102, 21.222], [3.552, 8.348, 17.522], [3.524, 1.227, 17.796], [1.124, 6.542, 19.065], [7.317, 3.1, 22.808], [3.22, 8.354, 23.231], [6.024, 8.352, 23.176], [4.656, 8.352, 21.702], [8.745, 5.571, 15.418], [9.908, 8.351, 21.713], [3.219, 1.351, 23.231], [8.064, 2.168, 16.015], [3.536, 3.1, 21.414], [6.95, 8.167, 16.43], [2.221, 8.275, 19.06], [4.836, 8.412, 19.492], [3.541, 6.601, 21.422], [10.3, 4.849, 19.502], [4.656, 1.352, 21.701], [7.32, -0.401, 22.808], [0.775, 1.352, 23.19], [9.908, 1.352, 21.714], [2.07, 3.099, 22.812], [6.204, -0.381, 19.059], [3.746, 4.551, 15.484], [8.789, 6.604, 21.417], [6.02, 4.851, 23.179], [2.07, 6.6, 22.812], [6.067, 6.599, 21.22], [0.819, 6.603, 21.228], [2.382, 4.778, 19.227], [3.54, -0.397, 21.415], [6.827, 10.072, 14.435], [2.266, 10.115, 17.426], [2.074, -0.4, 22.813], [2.929, 8.216, 15.499], [6.13, 6.793, 19.106], [2.442, 6.346, 17.308], [10.151, 1.392, 19.615], [4.825, 1.298, 19.53], [0.772, 4.855, 23.18], [5.086, 2.881, 17.503], [8.462, 4.853, 23.231], [4.653, 4.85, 21.704], [3.794, 4.778, 17.682], [6.024, 1.353, 23.175], [7.414, 0.046, 17.399], [10.237, 8.35, 19.559], [2.337, 2.783, 15.172], [4.831, -0.415, 17.475], [8.792, -0.4, 21.422], [0.818, -0.4, 21.232], [6.067, -0.4, 21.222], [8.809, 1.47, 17.968], [9.904, 4.854, 21.707], [6.541, 5.09, 14.226], [0.8, 9.984, 15.3], [7.355, 8.492, 19.295], [0.79, 1.746, 14.815], [9.485, 3.259, 14.184], [6.971, 0.685, 12.264], [9.182, 4.814, 17.413], [3.443, 8.722, 13.048], [7.858, 3.404, 18.353], [10.094, -0.203, 17.621], [6.15, 1.298, 15.724], [8.799, 8.347, 17.635], [3.728, 5.849, 13.074], [3.704, 1.366, 15.698], [10.426, 6.716, 17.433], [2.042, 6.202, 15.064], [1.01, 4.45, 15.129], [9.126, 8.942, 15.372], [7.342, 7.551, 13.972], [10.338, 2.914, 17.526]]}, "run_times": ["melt and quench of 2 cells with the learned potential PET-MAD, 64 runs (164 atoms): 2,319 to 6,924 s each on 4 vCPUs (AMD EPYC, Intel Xeon).", "r²SCAN relaxation, 128 runs (164 atoms): 512 to 8,379 s each on 16 vCPUs (AMD EPYC, Intel Xeon).", "HSE06 single point, 4 runs (164 atoms): 915 to 1,430 s each on 16 vCPUs (Intel Xeon)."]}